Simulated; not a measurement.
{"formula": "NbCo2Ir", "space_group": "P4/mmm", "property": "Mössbauer parameters", "of": {"nucleus": "193Ir"}, "method": {"name": "r²SCAN", "program": "dft", "known_error": "These runs use the DFT code's usual PAW data, as the ground state did."}, "notes": ["The hyperfine field rests on the calculated magnetic order, leaves out its orbital and dipolar parts, which can be as large, and isn't given as a value. It has hardly been tested at this nucleus, and may be several times off.", "Spin–orbit coupling is left out, which can move the gradients at and beside Ir. In our tests it moved some heavy elements' by next to nothing, and Bi's in Bi₂Se₃ by over half.", "The gradients are those of the magnetic state, whose order, uneven filling of the orbitals or slight distortion can give a site a gradient or an asymmetry that the structure's symmetry forbids.", "The remaining notes are on the crystal's structure and ground state.", "r²SCAN puts the magnetic metals Cr, Fe and Co too low in energy beside many of their compounds, so one that has been made can seem unstable, most of all where that element is among its competing phases.", "r²SCAN can give a metal moments that are too large, or that the real one lacks, and can choose the wrong order."], "structure": {"cell": {"a": 3.757, "c": 3.697}, "sites": [["Nb", "1a", 0, 0, 0], ["Co", "2e", 0, 0.5, 0.5], ["Ir", "1c", 0.5, 0.5, 0]], "relaxed_in": "r²SCAN", "starting_structure": "a calculated one from the Alexandria database"}, "values": {"sites": {"Ir": {"isomer_shift_mm_per_s": 1.46, "quadrupole_splitting_mm_per_s": -0.84, "Vzz_1e21_V_per_m2": -5.43, "asymmetry": 0, "Vzz_axis": "along c", "contact_hyperfine_field_T": null}}}, "ground_state": {"method": "r²SCAN", "program": "dft", "energy_above_hull_meV_per_atom": 52, "magnetic_order": "ferromagnetic"}, "notes_on_the_results": {"notes": ["The parameters are for atoms at rest. Velocities are for the γ ray of 73 keV. The splitting has the sign of eQVzz, for the ground level's tabulated quadrupole moment Q of +751 mb (Stone, IAEA, INDC(NDS)-0833, 2021).", "At Ir the calculation gives a contact hyperfine field of −55.0 T, counted as positive along the crystal's net spin moment.", "By Löwdin's projections in the DFT code, Ir's d orbitals hold 7.99 electrons, and dxy + dx²−y² − (dxz + dyz)/2 − dz² is −0.03, with z along the axis of Vzz. These counts move charge from anions to cations, so they compare only between sites with like neighbours, and to about 0.03 electron. A positive imbalance makes Vzz more positive, but uneven p orbitals, which aren't counted, often outweigh it.", "The isomer shift is against Ir metal, from the density at the nucleus by a straight line that is fitted to the measured shifts of 7 sites. So few sites make the known error itself unsure, and five of them are complex ions, which we calculated in salts of our own choice."]}, "run_times": {"this_property": ["r²SCAN single point with electric field gradients (4 atoms, 18,522 k-points, spin-polarised): 57 s on 16 vCPUs (Intel Xeon).", "r²SCAN single point with electric field gradients on a coarser k-mesh as a check (4 atoms, 7,260 k-points, spin-polarised): 68 s on 4 vCPUs (Intel Xeon).", "r²SCAN single point (4 atoms, 4,800 k-points, spin-polarised): 59 s on 4 vCPUs (AMD EPYC).", "Together these used 24 vCPU-minutes."]}}